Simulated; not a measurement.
{"series": "Core levels of the products of the adsorption of the compounds SiX4 on bare Si(100), with buckled dimers (p(2×2))", "what_changes": "the ligands", "about": "These values are gathered from the members' own records, and the series may have further members that aren't given here. A pair of members is compared in the methods that have both. The methods disagree on it if two put it in opposite orders, each by more than any stated margin, and it's otherwise too close to tell if one is within that margin. Signs are counted likewise. A percentage is null where the mean size is within the margin. Agreement between methods doesn't show that they're right.", "quantities": [{"quantity": "Si 2p3/2 binding energy from the clean face's vacuum level, in eV", "methods_and_checks": ["Plane-wave PAW DFT in VASP 6.6.1, as the difference of total energies with and without a core hole, corrected on a surface for the hole's periodic images. Each functional takes the same structure, which r²SCAN+rVV10 in our DFT code relaxed, mostly from a learned potential's proposal. Each element's binding energies are tied to one measured line, so the functionals' agreement on their size shows little, and it's their changes between members that test them. The runs have a frozen core, and on our test molecules r²SCAN's 2p shifts of Al, Si, P and S were on average 6 to 7% larger than all-electron PySCF's, by up to 0.6 eV, and some metals' were off by as large a share or more. A small shift whose initial- and final-state parts nearly cancel can be off by a larger one. A member with unlike atoms of an element gives the sort that its note names. Unless the quantity names an element, that atom can be of another element from one member to the next, as the one that binds comes first. Outside metals each face has its own zero, its vacuum level, so a change of binding energy between faces includes that of their potentials, and spectra wouldn't show it as it stands. Members can differ in their site and coverage, and their own records have the known errors."], "members": [{"member": "SiH4", "note": "2p3/2 of Si in SiH3, bonded to 3 H, and to Si of the surface; its own record has a doubt; its sort is unchecked against measurements", "r²SCAN": 105.26, "HSE06": 105.29, "PBEsol": 105.2}, {"member": "SiF4", "note": "2p3/2 of Si in F3Si, bonded to 3 F, and to Si of the surface; its sort is unchecked against measurements", "r²SCAN": 107.93, "HSE06": 108.0, "PBEsol": 107.67}, {"member": "SiCl4", "note": "2p3/2 of Si in Cl3Si, bonded to 3 Cl, and to Si of the surface; its sort is unchecked against measurements", "r²SCAN": 107.37, "HSE06": 107.45, "PBEsol": 107.17}, {"member": "SiBr4", "note": "2p3/2 of Si in Br3Si, bonded to 3 Br, and to Si of the surface; its sort is unchecked against measurements", "r²SCAN": 107.09, "HSE06": 107.19, "PBEsol": 106.91}, {"member": "SiI4", "note": "2p3/2 of Si in I2Si, bonded to 2 I, and to Si of the surface; its own record has a doubt; its sort is unchecked against measurements", "r²SCAN": 105.67, "HSE06": 105.9, "PBEsol": 105.73}, {"member": "Si(OEt)4", "note": "2p3/2 of Si in C6H15O3Si, bonded to H and 3 O; its sort is unchecked against measurements", "r²SCAN": 108.19, "HSE06": 108.21, "PBEsol": 107.91}], "agreement": {"margin": 0.1, "all methods": {"on_each_member's_sign": {"agree": 6, "disagree": 0}, "on_each_pair's_order": {"agree": 15, "disagree": 0}}, "HSE06 against r²SCAN": {"on_each_member's_sign": {"agree": 6, "disagree": 0}, "on_each_pair's_order": {"agree": 15, "disagree": 0}, "mean_difference": 0.0883, "mean_absolute_difference_as_percent_of_the_mean_size": 0.1, "mean_absolute_difference_in_changes_between_members_as_percent_of_their_mean_size": 5.8}, "PBEsol against r²SCAN": {"on_each_member's_sign": {"agree": 6, "disagree": 0}, "on_each_pair's_order": {"agree": 15, "disagree": 0}, "mean_difference": -0.153, "mean_absolute_difference_as_percent_of_the_mean_size": 0.2, "mean_absolute_difference_in_changes_between_members_as_percent_of_their_mean_size": 10.7}}}, {"quantity": "shift of the named atom's line from the free molecule's, in eV", "methods_and_checks": ["Plane-wave PAW DFT in VASP 6.6.1, as the difference of total energies with and without a core hole, corrected on a surface for the hole's periodic images. Each functional takes the same structure, which r²SCAN+rVV10 in our DFT code relaxed, mostly from a learned potential's proposal. Each element's binding energies are tied to one measured line, so the functionals' agreement on their size shows little, and it's their changes between members that test them. The runs have a frozen core, and on our test molecules r²SCAN's 2p shifts of Al, Si, P and S were on average 6 to 7% larger than all-electron PySCF's, by up to 0.6 eV, and some metals' were off by as large a share or more. A small shift whose initial- and final-state parts nearly cancel can be off by a larger one. A member with unlike atoms of an element gives the sort that its note names. Unless the quantity names an element, that atom can be of another element from one member to the next, as the one that binds comes first. Outside metals each face has its own zero, its vacuum level, so a change of binding energy between faces includes that of their potentials, and spectra wouldn't show it as it stands. Members can differ in their site and coverage, and their own records have the known errors."], "members": [{"member": "SiH4", "note": "2p3/2 of Si in SiH3, bonded to 3 H, and to Si of the surface; counted from free SiH4's Si bonded to 4 H; its own record has a doubt; its sort is unchecked against measurements", "r²SCAN": -1.84, "HSE06": -1.81, "PBEsol": -1.9}, {"member": "SiF4", "note": "2p3/2 of Si in F3Si, bonded to 3 F, and to Si of the surface; counted from free SiF4's Si bonded to 4 F; its sort is unchecked against measurements", "r²SCAN": -3.94, "HSE06": -3.97, "PBEsol": -3.93}, {"member": "SiCl4", "note": "2p3/2 of Si in Cl3Si, bonded to 3 Cl, and to Si of the surface; counted from free SiCl4's Si bonded to 4 Cl; its sort is unchecked against measurements", "r²SCAN": -2.83, "HSE06": -2.83, "PBEsol": -2.82}, {"member": "SiBr4", "note": "2p3/2 of Si in Br3Si, bonded to 3 Br, and to Si of the surface; counted from free SiBr4's Si bonded to 4 Br; its sort is unchecked against measurements", "r²SCAN": -2.57, "HSE06": -2.55, "PBEsol": -2.56}, {"member": "SiI4", "note": "2p3/2 of Si in I2Si, bonded to 2 I, and to Si of the surface; counted from free SiI4's Si bonded to 4 I; its own record has a doubt; its sort is unchecked against measurements", "r²SCAN": -3.13, "HSE06": -3.0, "PBEsol": -2.98}, {"member": "Si(OEt)4", "note": "2p3/2 of Si in C6H15O3Si, bonded to H and 3 O; counted from free Si(OEt)4's Si bonded to 4 O; its sort is unchecked against measurements", "r²SCAN": 0.68, "HSE06": 0.66, "PBEsol": 0.55}], "agreement": {"margin": 0.1, "all methods": {"on_each_member's_sign": {"agree": 6, "disagree": 0}, "on_each_pair's_order": {"agree": 15, "disagree": 0}}, "HSE06 against r²SCAN": {"on_each_member's_sign": {"agree": 6, "disagree": 0}, "on_each_pair's_order": {"agree": 15, "disagree": 0}, "mean_difference": 0.0217, "mean_absolute_difference_as_percent_of_the_mean_size": 1.5, "mean_absolute_difference_in_changes_between_members_as_percent_of_their_mean_size": 3.6}, "PBEsol against r²SCAN": {"on_each_member's_sign": {"agree": 6, "disagree": 0}, "on_each_pair's_order": {"agree": 15, "disagree": 0}, "mean_difference": -0.00167, "mean_absolute_difference_as_percent_of_the_mean_size": 2.5, "mean_absolute_difference_in_changes_between_members_as_percent_of_their_mean_size": 5.9}}}, {"quantity": "shift from the substrate's own line, of a surface atom that the species has changed, in eV", "methods_and_checks": ["Plane-wave PAW DFT in VASP 6.6.1, as the difference of total energies with and without a core hole, corrected on a surface for the hole's periodic images. Each functional takes the same structure, which r²SCAN+rVV10 in our DFT code relaxed, mostly from a learned potential's proposal. Each element's binding energies are tied to one measured line, so the functionals' agreement on their size shows little, and it's their changes between members that test them. The runs have a frozen core, and on our test molecules r²SCAN's 2p shifts of Al, Si, P and S were on average 6 to 7% larger than all-electron PySCF's, by up to 0.6 eV, and some metals' were off by as large a share or more. A small shift whose initial- and final-state parts nearly cancel can be off by a larger one. A member with unlike atoms of an element gives the sort that its note names. Unless the quantity names an element, that atom can be of another element from one member to the next, as the one that binds comes first. Outside metals each face has its own zero, its vacuum level, so a change of binding energy between faces includes that of their potentials, and spectra wouldn't show it as it stands. Members can differ in their site and coverage, and their own records have the known errors."], "members": [{"member": "SiH4", "note": "2p3/2 of surface Si bonded to 3 Si, and to Si of the species; its own record has a doubt; its sort is unchecked against measurements", "r²SCAN": 0.19, "HSE06": 0.23, "PBEsol": 0.17}, {"member": "SiF4", "note": "2p3/2 of surface Si bonded to 3 Si, and to F of the species; its sort is unchecked against measurements", "r²SCAN": 1.17, "HSE06": 1.18, "PBEsol": 1.06}, {"member": "SiCl4", "note": "2p3/2 of surface Si bonded to 3 Si, and to Cl of the species; its sort is unchecked against measurements", "r²SCAN": 0.87, "HSE06": 0.88, "PBEsol": 0.78}, {"member": "SiBr4", "note": "2p3/2 of surface Si bonded to 3 Si, and to Br of the species; its sort is unchecked against measurements", "r²SCAN": 0.79, "HSE06": 0.81, "PBEsol": 0.71}, {"member": "SiI4", "note": "2p3/2 of surface Si bonded to 3 Si, and to Si of the species; its own record has a doubt; its sort is unchecked against measurements", "r²SCAN": -0.15, "HSE06": -0.13, "PBEsol": -0.13}, {"member": "Si(OEt)4", "note": "2p3/2 of surface Si bonded to 3 Si, and to O of the species; the mean of 1 at 0.72 and 1 at 1.35 in r²SCAN; its sort is unchecked against measurements", "r²SCAN": 1.04, "HSE06": 1.07, "PBEsol": 0.93}], "agreement": {"margin": 0.1, "all methods": {"on_each_member's_sign": {"agree": 6, "disagree": 0}, "on_each_pair's_order": {"agree": 14, "disagree": 0, "too_close_to_tell": 1}}, "HSE06 against r²SCAN": {"on_each_member's_sign": {"agree": 6, "disagree": 0}, "on_each_pair's_order": {"agree": 14, "disagree": 0, "too_close_to_tell": 1}, "mean_difference": 0.0217, "mean_absolute_difference_as_percent_of_the_mean_size": 3.1, "mean_absolute_difference_in_changes_between_members_as_percent_of_their_mean_size": 2.3}, "PBEsol against r²SCAN": {"on_each_member's_sign": {"agree": 6, "disagree": 0}, "on_each_pair's_order": {"agree": 14, "disagree": 0, "too_close_to_tell": 1}, "mean_difference": -0.065, "mean_absolute_difference_as_percent_of_the_mean_size": 10.2, "mean_absolute_difference_in_changes_between_members_as_percent_of_their_mean_size": 10.1}}}]}